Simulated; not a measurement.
{"formula": "Ti4AgAu", "space_group": "P4/mmm", "property": "plasma frequency and Fermi velocity", "method": {"name": "r²SCAN", "program": "The DFT code and BoltzTraP2 26.3.1", "known_error": "In our tests on 28 metals, its plasma frequencies missed the measured ones by 13% in the median and were mostly too high, most of all in the magnets Fe and FeSn, at 1.7 and 2.6 times the measured."}, "notes": ["BoltzTraP2 interpolated the bands from 497 irreducible k-points. The sums over the Fermi surface are at 300 K, without spin–orbit coupling. The plasma frequency is Drude's, unscreened. All electrons are taken to have one mean free path λ, which isn't calculated. Correlations that make electrons heavier are left out."], "values": {"plasma_frequency_eV": 3.74, "rms_fermi_velocity_1e5_m_per_s": 4.64, "resistivity_times_mean_free_path_1e-16_ohm_m2": 17.3, "lowest_plasma_frequency_eV": 3.68, "highest_plasma_frequency_eV": 3.84, "resistivity_times_mean_free_path_along_best_axis_1e-16_ohm_m2": 15.2, "resistivity_times_mean_free_path_along_worst_axis_1e-16_ohm_m2": 18.5}, "structure": {"cell": {"a": 2.979, "c": 11.514}, "sites": [["Ti", "2g", 0, 0, 0.3332], ["Ti", "2h", 0.5, 0.5, 0.1726], ["Ag", "1a", 0, 0, 0], ["Au", "1d", 0.5, 0.5, 0.5]], "relaxed_in": "r²SCAN", "starting_structure": "a calculated one from the Open Quantum Materials Database"}, "ground_state": {"method": "r²SCAN", "program": "dft", "energy_above_hull_meV_per_atom": 72, "magnetic_order": "none"}, "notes_on_the_results": {"notes": ["The plasma frequency is 3.68 eV in the ab plane and 3.84 along c, with a root mean square of 3.74. On their own k-mesh, these sums have 0.42 states per eV and atom at the Fermi level.", "The resistivity times λ is 18.5 × 10⁻¹⁶ Ω m² in the ab plane and 15.2 along c, with a harmonic mean of 17.3."]}, "run_times": {"this_property": ["r²SCAN single point with band energies, 4 runs (6 atoms, 484 k-points): from 16 s (bands at 84 k-points) to 24 s (bands at 320 k-points) on 4 vCPUs (AMD EPYC), summing to 82 s.", "r²SCAN single point with band energies (6 atoms, 484 k-points, bands at 497 k-points): 9 s on 16 vCPUs (AMD EPYC).", "BoltzTraP2, band interpolation and Boltzmann transport, 3 runs (6 atoms, 5 bands): from 5 s (84 irreducible k-points) to 6 s (497 irreducible k-points) on 4 vCPUs (AMD EPYC), summing to 16 s.", "Together these used 8.9 vCPU-minutes."]}}